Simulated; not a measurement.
{"material": "amorphous Ta₅₈Y₃₄Zr₈ oxide", "nominal_atomic_percent": {"O": 67.95, "Ta": 18.59, "Y": 10.9, "Zr": 2.56}, "how_its_cells_were_made": "The learned potential PET-MAD-S 1.6 cooled 6 melts of about 102 atoms (starting temperature 4300 to 4500 K) at 94 to 99 K/ps, with its pressure corrected to DFT's, to 45% of their starting temperature, and then to 300 K in a few ps. VASP, in r²SCAN+rVV10 without spin, then relaxed each glass's atoms and volume at 0 K. Springs kept the hot anions from pairing. So fast a quench leaves more disorder than a real glass has, and the composition may really crystallise or unmix.", "cell": "Number 6 of 6. One cell's values scatter about the glass's.", "atoms_in_the_cell": {"O": 70, "Ta": 19, "Y": 11, "Zr": 3}, "structure": {"method": "A learned potential's quench, last relaxed in r²SCAN+rVV10 by our DFT code.", "cubic_cell_side_angstrom": 11.08, "positions_angstrom": {"O": [[3.96, 3.21, 10.74], [6.0, 6.89, 6.9], [5.3, 7.76, 9.52], [7.72, 8.64, 8.33], [1.6, 10.18, 7.13], [8.75, 7.1, 4.43], [2.72, 3.5, 8.51], [10.95, 2.32, 4.63], [9.21, 9.18, 10.75], [5.11, 3.21, 7.23], [8.65, 4.62, 3.98], [7.38, 0.35, 7.71], [9.93, 6.94, 1.07], [7.3, 3.61, 5.92], [9.03, 3.92, 10.91], [3.21, 6.43, 2.47], [7.71, 6.25, 2.0], [6.46, 2.84, 0.96], [1.46, 0.5, 3.03], [3.63, 5.58, 9.7], [1.48, 4.44, 4.29], [0.55, 1.54, 7.29], [8.63, 9.35, 5.73], [2.79, 6.86, 4.97], [8.55, 1.22, 10.14], [7.08, 10.92, 3.95], [3.39, 4.24, 5.87], [10.21, 10.56, 8.39], [5.19, 6.06, 4.47], [2.62, 1.79, 5.59], [8.43, 3.04, 8.23], [2.9, 4.04, 2.23], [8.61, 2.12, 3.22], [3.57, 7.78, 7.41], [8.39, 1.44, 5.87], [10.27, 6.74, 9.3], [7.53, 0.24, 1.28], [5.7, 9.71, 6.1], [5.8, 1.26, 5.95], [6.05, 2.33, 9.28], [0.86, 9.26, 1.64], [0.51, 9.06, 4.9], [8.9, 9.08, 2.5], [8.28, 5.99, 7.53], [4.43, 1.15, 3.74], [2.08, 1.65, 0.86], [10.0, 4.09, 6.27], [9.94, 10.76, 4.07], [10.26, 0.7, 1.53], [10.61, 4.52, 2.26], [7.72, 6.82, 10.42], [4.03, 9.24, 2.13], [6.13, 5.05, 9.2], [0.44, 6.1, 6.79], [5.01, 5.4, 0.93], [6.5, 8.48, 1.1], [10.97, 7.2, 3.41], [1.58, 4.25, 0.04], [4.96, 0.7, 0.65], [2.56, 0.98, 9.27], [3.35, 9.4, 4.76], [0.23, 1.86, 10.04], [3.18, 9.19, 10.11], [10.89, 4.02, 8.71], [2.27, 7.0, 0.15], [5.82, 8.45, 4.01], [0.79, 10.43, 10.44], [6.52, 10.62, 10.01], [4.69, 3.62, 3.88], [1.44, 7.79, 8.79]], "Ta": [[6.93, 2.28, 7.3], [0.88, 0.02, 1.22], [4.33, 2.45, 5.37], [6.85, 7.04, 8.64], [9.63, 5.94, 2.81], [10.14, 5.59, 7.92], [8.31, 8.0, 0.83], [0.95, 0.15, 8.51], [2.03, 2.59, 10.14], [9.63, 2.79, 9.66], [3.07, 5.35, 0.64], [7.26, 10.64, 5.88], [3.25, 5.08, 4.1], [4.62, 3.88, 9.02], [8.67, 0.37, 2.75], [6.64, 1.25, 10.94], [9.14, 3.01, 4.99], [3.25, 7.55, 9.3], [9.78, 8.74, 4.22]], "Y": [[0.32, 8.14, 10.67], [4.47, 2.45, 1.9], [4.95, 9.65, 0.05], [1.19, 3.57, 6.44], [5.47, 7.06, 2.43], [0.92, 2.97, 2.69], [7.09, 4.86, 0.26], [2.08, 8.28, 3.18], [7.31, 5.75, 5.46], [0.87, 0.29, 5.19], [1.53, 7.99, 6.6]], "Zr": [[4.83, 10.22, 3.7], [4.68, 7.79, 5.63], [8.44, 10.32, 9.18]]}}, "density": {"method": "The volume that VASP's r²SCAN+rVV10 gave after the learned potential's quench.", "known_error": "It was 4% from the measured density (root mean square) in 45 oxide glasses and dense films.", "g_per_cm3": 7.09}, "thermal_conductivity": {"method": "Calculated by the harmonic theory of Allen and Feldman, in r²SCAN+rVV10 without spin, by our plane-wave PAW DFT code. That relaxed the cell's atoms again at its volume, to 0.003 eV/Å, and found its force constants by perturbation theory, at 500 eV and Γ. They were interpolated to 4×4×4 wavevectors, with the long-ranged forces of the Born charges. A mode's diffusivity sums its couplings to the others by the heat flux, and we gave that sum's delta function a Gaussian's standard deviation of 1.1 meV, which is four spacings of the lower half of the modes. The modes have Bose–Einstein statistics, and the structure is frozen at every temperature. Anharmonicity, the long free paths of sound waves, any electrons' heat and a film's interfaces are left out.", "known_error": "It usually reads low, and it failed its check on films. For about 55 bulk oxide glasses at room temperature, it gave a median 0.8 of the measured value, and 0.65 to 1.1 for eight in ten. About a quarter of those were measured as diffusivities, which we multiplied by our own heat capacities. For 19 oxide and nitride films the median was 0.8 too, but that range was 0.5 to 1.6, and it predicted the changes between one laboratory's films no better than assuming none. In–Zn and In–Ga–Zn oxides read 0.45 to 0.75, and no oxide of Hf or Zr could be checked. Other temperatures are nearly unchecked, and the cold values can be much lower still, as Si₃N₄'s was at 100 K.", "at_300_k_w_per_m_k": 0.793, "along_x_y_and_z_at_300_k_w_per_m_k": [0.734, 0.835, 0.81], "by_temperature_w_per_m_k": {"100 K": 0.4, "150 K": 0.547, "200 K": 0.656, "250 K": 0.735, "300 K": 0.793, "400 K": 0.866, "500 K": 0.907, "600 K": 0.931}}, "dielectric_response": {"method": "Perturbation theory in r²SCAN+rVV10 by our DFT code, on a shifted 2×2×2 mesh, with the ions' part from the harmonic modes at Γ. One soft mode can dominate that part in a cell.", "known_error": "These weren't themselves checked against measurements. In 356 oxide cells both constants were a median 2% above those of a method in VASP, whose static constant erred by about 25% against measured oxides. That one was 1.6 to 1.8 times too high for five of nine films with much La or Zr, and only 0.4 to 0.6 of the four highest measured constants, those of Nb₂O₅, SrTa₂O₆, LaLuO₃ and a bismuth borate.", "electronic_dielectric_constant": 4.3, "static_dielectric_constant": 20.0, "mean_born_charges_e": {"O": -2.46, "Ta": 5.9, "Y": 4.04, "Zr": 5.27}}, "run_times": ["r²SCAN+rVV10 relaxation, perturbation theory with a field and Allen–Feldman sums in our DFT code (103 atoms): 592 s on 16 vCPUs (AMD EPYC)."]}